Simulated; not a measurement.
{"formula": "TlNiMnSe3", "space_group": "P2_1/m", "property": "relaxed structure and formation energy", "method": {"name": "r²SCAN", "program": "our DFT code", "known_error": "On magnetic metals in our tests, it missed measured formation enthalpies by 0.08 eV per atom and volumes by 2% on average. Its competing phases and elements may have used any of our builds. Put on one zero, their energies agreed within 0.13 meV per atom in nine of ten, but about one magnetic run in fifty ended in another state."}, "notes": ["A learned potential took the relaxation's first steps, and DFT finished it. No distortion of lower symmetry was looked for, except any that an order of spins or orbitals brings, so the crystal may be unstable against one.", "The values with spin–orbit coupling rest on a further run, with no atom moved and the spins started along c. All the others leave it out. In our tests on six compounds, our DFT code and VASP differed by 0.01 eV per atom on average in the coupling's effect on the formation energy.", "The hull is built from a list of measured and predicted phases of these elements, in the same method. Most of those were relaxed by a learned potential and then loosely by DFT, which in a few left the potential's cell as it was.", "In our tests the cohesive energies of 22 transition metals missed by 0.4 eV per atom on average, and a compound carries its elements' errors in proportion.", "Without spin–orbit coupling, which lowers free atoms of Tl, Pb, Bi and Po, the cohesive energy is too high.", "The states at the Fermi level are averaged over about 0.1 eV.", "A label such as Se1 counts that element's sites, in the structure's order.", "Our list of phases has no other structure of this formula, so none was compared.", "Without a U, r²SCAN can turn an insulating sulfide or selenide with moments into a metal, as r²SCAN did GaV₄S₈ in our tests, though most such metals had no gap in HSE06 either.", "r²SCAN can give a metal moments that are too large, or that the real one lacks, and can choose the wrong order."], "structure": {"cell": {"a": 7.859, "b": 3.712, "c": 10.328, "beta": 111.88}, "sites": [["Tl", "2e", 0.0186, 0.25, 0.2974], ["Ni", "2e", 0.5195, 0.25, 0.5911], ["Mn", "2e", 0.477, 0.25, 0.1549], ["Se", "2e", 0.3208, 0.25, 0.8809], ["Se", "2e", 0.6724, 0.25, 0.4279], ["Se", "2e", 0.7294, 0.25, 0.8238]], "relaxed_in": "r²SCAN", "before_relaxation": {"source": "a calculated one from the Open Quantum Materials Database", "space_group": "P2_1/m", "cell": {"a": 8.115, "b": 3.652, "c": 9.671, "beta": 113.26}, "sites": [["Tl", "2e", 0.0156, 0.25, 0.2873], ["Ni", "2e", 0.5256, 0.25, 0.6076], ["Mn", "2e", 0.468, 0.25, 0.1649], ["Se", "2e", 0.3411, 0.25, 0.8798], ["Se", "2e", 0.6707, 0.25, 0.4343], ["Se", "2e", 0.7508, 0.25, 0.8493]]}}, "values": {"formation_energy_eV_per_atom": -0.525, "energy_above_hull_meV_per_atom": 65, "cohesive_energy_eV_per_atom": 3.45, "band_gap_eV": 0.0, "states_at_fermi_level_per_eV_per_atom": 0.44, "unenhanced_sommerfeld_coefficient_mJ_per_K2_per_mol_of_atoms": 1.05, "density_g_per_cm3": 6.59, "volume_Å3_per_atom": 23.3, "magnetic_order": "ferrimagnetic", "kind_of_order_is_decided_in_this_method": true, "net_moment_μB_per_formula_unit": 2.25, "formation_energy_with_spin_orbit_eV_per_atom": -0.503, "band_gap_with_spin_orbit_eV": 0.0, "states_at_fermi_level_with_spin_orbit_per_eV_per_atom": 0.45, "dimensions_of_bonding": 3, "is_polar": false, "nearest_neighbours_Å": {"Ni–Se": 2.35, "Mn–Se": 2.53, "Tl–Se": 3.21}, "neighbours": {"Tl": "7 Se at 3.21 to 3.50 Å and 2 Tl at 3.71 Å", "Ni": "4 Se (3 at 2.35 and 1 at 2.41 Å) and 2 Ni at 2.58 Å [NiSe₄ tetrahedron, angles 104 to 114°]", "Mn": "6 Se at 2.53 to 2.66 Å [MnSe₆ octahedron, angles 85 to 94°]", "Se1": "3 Mn (2 at 2.56 and 1 at 2.63 Å) and 2 Tl at 3.21 Å", "Se2": "3 Ni (2 at 2.35 and 1 at 2.41 Å), 1 Mn at 2.66 Å and 3 Tl (1 at 3.46 and 2 at 3.50 Å)", "Se3": "1 Ni at 2.35 Å, 2 Mn at 2.53 Å and 2 Tl at 3.28 Å"}, "shortest_distances_of_other_pairs_Å": {"Ni–Mn": 3.21, "Mn–Mn": 3.71, "Tl–Ni": 3.85, "Tl–Mn": 3.95}, "lowest_mixture_of_other_formulas": [{"formula": "Tl2Mn3Se4", "space_group": "P2/c", "share_of_atoms": 0.5, "formation_energy_eV_per_atom": -0.798, "structure_is_by_analogy": true}, {"formula": "TlNi2Se3", "space_group": "P-3m1", "share_of_atoms": 0.333, "formation_energy_eV_per_atom": -0.411, "structure_is_by_analogy": true}, {"formula": "NiSe2", "space_group": "Pa-3", "share_of_atoms": 0.167, "formation_energy_eV_per_atom": -0.325, "structure_is_from": "the Materials Project"}], "energy_above_that_mixture_meV_per_atom": 65}, "notes_on_the_results": {"notes": ["Through its 7 Se, Tl shares faces with 2 Tl and 1 Mn, edges with 2 Tl, 3 Ni and 1 Mn, and corners with 5 Ni and 8 Mn. Through its 4 Se, Ni shares edges with 3 Tl, 2 Ni and 2 Mn, and corners with 5 Tl, 2 Ni (Ni–Se–Ni 104°) and 1 Mn. Through its 6 Se, Mn shares a face with 1 Tl, edges with 1 Tl, 2 Ni and 4 Mn, and corners with 8 Tl and 1 Ni.", "The formation energy is relative to hcp Tl, ferromagnetic fcc Ni, antiferromagnetic δ-Mn (lower in r²SCAN than its usual form) and trigonal Se."]}, "run_times": {"relaxation_and_ground_state": ["The learned potential PET-OMat, first guess at the structure, which DFT may not use (12 atoms): 9 s on 4 vCPUs (AMD EPYC).", "Our DFT code, r²SCAN single point (12 atoms, 40 k-points, spin-polarised): 6.0 min on 4 vCPUs (Intel Xeon).", "Our DFT code, r²SCAN single point, 2 runs (12 atoms, 120 k-points, spin-polarised, light settings): 38 to 48 s each on 16 vCPUs (Intel Xeon).", "Our DFT code, r²SCAN relaxation, 5 runs (spin-polarised): from 48 s (12 atoms, 336 k-points, 4 steps) to 6.6 min (24 atoms, 168 k-points, 12 steps) on 16 vCPUs (Intel Xeon), summing to 12 min.", "Our DFT code, r²SCAN single point, 30 runs (spin-polarised, light settings): from 11 s (12 atoms, 120 k-points) to 69 s (48 atoms, 36 k-points) on 16 vCPUs, summing to 14 min.", "Our DFT code, r²SCAN single point with band energies (12 atoms, 336 k-points, bands at 251 k-points, spin-polarised): 47 s on 16 vCPUs (Intel Xeon).", "Our DFT code, r²SCAN single point with density of states (12 atoms, 70 k-points, 560-point k-mesh for the density of states, spin-polarised): 29 s on 16 vCPUs (Intel Xeon).", "Our DFT code, r²SCAN+SOC single point with density of states (12 atoms, 70 k-points, 560-point k-mesh for the density of states): 3.5 min on 16 vCPUs (AMD EPYC).", "Together these used 8.9 vCPU-hours."]}}